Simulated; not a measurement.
{"formula": "VCrPd4", "space_group": "P4/mmm", "property": "magnetic moments under pressure", "method": {"name": "r²SCAN, from cells of slightly less and more volume with the shape and atoms relaxed, at 0 K", "program": "dft", "known_error": "In our tests of r²SCAN on three strongly magnetic metals, the net moment's fall with pressure was within 12% of the measured one in two of them, but three times too small in YFe₂, and in 29 crystals whose d ln m/d ln V was 1 or more, another meta-GGA found no magnetic order in half, and typically differed by a factor of two in the rest."}, "notes": ["The remaining notes are on the crystal's structure and ground state.", "r²SCAN puts the magnetic metals Cr, Fe and Co too low in energy beside many of their compounds, so one that has been made can seem unstable, most of all where that element is among its competing phases.", "r²SCAN can give a metal moments that are too large, or that the real one lacks, and can choose the wrong order."], "values": {"log_moment_slope_with_log_volume": 1.07, "hydrostatic_bulk_modulus_GPa": 175}, "structure": {"cell": {"a": 2.744, "c": 11.462}, "sites": [["V", "1a", 0, 0, 0], ["Cr", "1d", 0.5, 0.5, 0.5], ["Pd", "2g", 0, 0, 0.3388], ["Pd", "2h", 0.5, 0.5, 0.1573]], "relaxed_in": "r²SCAN", "starting_structure": "a calculated one from the Alexandria database"}, "ground_state": {"method": "r²SCAN", "program": "dft", "energy_above_hull_meV_per_atom": 33, "magnetic_order": "antiferromagnetic"}, "notes_on_the_results": {"notes": ["With 2% less and more volume (steps of 0.02 in ln V), and the shape and atoms relaxed, in the same magnetic order, the pressure changes by +3.68 and −3.31 GPa, which is a bulk modulus of 175 GPa. Each 1% of volume changes a by 0.34% and c by 0.31%.", "The integral of the spin density's size, which is 0.65 μB per atom, changes by −2.17% when squeezed and by +2.10% when stretched, so d ln m/d ln V is 1.07."]}, "run_times": {"this_property": ["r²SCAN relaxation in a fixed cell, 7 runs (12 atoms, 486 k-points, spin-polarised): from 36 s (2 steps) to 58 s (4 steps) on 16 vCPUs (Intel Xeon), summing to 5.4 min."]}}